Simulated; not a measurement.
{"formula": "Cu3P4S3Br3", "space_group": "Pnma", "property": "point defect", "of": {"defect": "Cu vacancy", "site": ["Cu", "8d", 0.1843, 0.0172, 0.4688]}, "method": {"name": "r²SCAN supercell at one k-point, searched from several starting structures in PBEsol, corrected for its size, and set against HSE06's band edges", "program": "VASP 6.6.1, with our DFT code for the band edges and the permittivity, and pydefect 0.10.1 for the correction"}, "notes": ["The remaining notes are on the crystal's structure and ground state.", "r²SCAN binds monovalent Cu in halides too weakly against divalent Cu and the metal, by 0.3 to 0.5 eV for each Cu atom in our tests against measurement. So it makes the real CuCl, CuBr and CuI unstable, and halides with less Cu too stable.", "r²SCAN puts Cu's and Ag's filled d levels too high, so such a compound's gap is typically 0.6 to 1.1 eV too narrow, and can close."], "caution": "Some of these results are doubtful; see the notes after them.", "structure": {"cell": {"a": 18.899, "b": 9.852, "c": 6.611}, "sites": [["Cu", "4c", 0.1335, 0.25, -0.0224], ["Cu", "8d", 0.1843, 0.0172, 0.4688], ["P", "4c", 0.0232, 0.25, 0.8982], ["P", "4c", 0.3508, 0.25, 0.5622], ["P", "8d", 0.1147, 0.6345, 0.3373], ["S", "4c", 0.4415, 0.25, 0.3818], ["S", "8d", 0.0086, 0.5856, 0.2837], ["Br", "4c", 0.1566, 0.25, 0.3414], ["Br", "8d", 0.1959, 0.0488, 0.836]], "relaxed_in": "r²SCAN", "starting_structure": "a calculated one from the Materials Project"}, "values": {"host_band_gap_eV": 2.71, "stable_charges": [0, -1], "further_charges_may_be_stable": true, "transition_levels": [{"charges": "0/-1", "above_valence_band_eV": 0.03, "below_conduction_band_eV": 2.68, "kind": "probably a shallow acceptor"}], "formation_energy_with_fermi_level_at_valence_band_top_eV": {"0": 1.18, "-1": 1.22}, "formation_energy_with_fermi_level_in_mid_gap_eV": -0.14, "growth_for_these_energies": {"chemical_potentials_from_elements_at_0_K_eV": {"Cu": -0.28}, "in_equilibrium_with": ["the phases into which the crystal would decompose, in its place", "solid Cu₃Br₄ from OQMD", "solid Cu₂P₇ from the Materials Project", "solid Cu₃PS₄ from the Materials Project", "solid Cu₇P₁₂S₉Br₇ from OQMD"]}, "unpaired_electrons": {"0": 1, "-1": 0}}, "ground_state": {"method": "r²SCAN", "program": "our DFT code", "energy_above_hull_meV_per_atom": 14, "magnetic_order": "none"}, "notes_on_the_results": {"notes": ["Charges from +3 to −1 were calculated, in a supercell of 104 atoms whose images lie 11.9 Å apart. There, at one mean-value k-point, away from Γ, VASP relaxed 14 defect structures with PBEsol, and then, with r²SCAN, the best at each charge that the defect held. A relaxation stops, often at its first step in the second functional, once it is predicted to gain under 4 meV more in the first or 8 meV in the second, and that gain is counted. One that runs out of steps may have up to 50 meV left. The size correction (after Kumagai and Oba) uses a static permittivity of 5.8 to 7.4 by axis. Of two sites it is on the one that is lowest at a charge of +1, by 0.08 eV in PBEsol. Its other charges were started only there, and on another site its levels may differ.", "Aligned by the mean electrostatic potential, HSE06's valence-band top lies 0.71 eV below r²SCAN's, and its conduction-band bottom 0.27 eV above r²SCAN's, whose gap is 1.73 eV with the supercell's settings. Unless it is said below, a deep level stays put while those edges move, so its depth changes by that edge's shift.", "At a charge of 0 the hole has a wide orbital made of the band's own states, so that hole's energy is counted from the valence-band top, and moves with it from r²SCAN to HSE06.", "At a charge of 0, with one unpaired electron, its nearest P (at first 2.17 Å away) moves by under 0.05 Å on average, and its 3 nearest Br (at first 2.46 to 2.51 Å away) move by under 0.05 Å on average. At a charge of −1, its nearest P (at first 2.17 Å away) moves about 0.05 Å inwards, and its 3 nearest Br (at first 2.46 to 2.51 Å away) move about 0.05 Å outwards.", "By these energies the crystal can't form from Br₂ at 1000 K and 1 bar (−1.08 eV for Br), so, of the growths that its competing phases allow, the one that needs the least of that gas is taken, whether or not it is the best. These energies put the crystal 14 meV per atom above its competing phases of other formulas, which is within the functional's error, so it is taken as level with them, which narrows the chemical potentials' range or fixes them.", "The charge +1 would be stable if its energy weren't taken to move with the valence-band top from r²SCAN to HSE06. In our runs HSE06 gave about two thirds of such defects a positive charge, so any level near that band may be wrong, and +1 may be stable.", "With the Fermi level at the valence-band top, the formation energy is 1.47 eV at a charge of +1. By these runs that charge is never stable, and in a larger cell the defect may not keep it.", "With the Fermi level less than 1.49 eV below the conduction-band bottom its energy is below zero, so it would form until it had pushed the Fermi level back.", "The level (0/−1) is probably shallow, since nearly all of its depth is the correction for the cell's size. HSE06 often makes so wide a gap too narrow, by a few tenths of an eV or, in the widest, by over 2 eV, so levels may lie further from one edge or both than is given, and one just inside the true gap may be missed. The edges' error also passes into the formation energies of charged states, and of those with a shallow or localised carrier."], "on_the_method": {"known_error": "This sort of defect wasn't checked systematically, but donors' levels deeper than 0.1 eV were 0.4 eV from measured ones on average, and anion vacancies' 0.6 eV; formation energies were 0.5 eV off for Schottky and Frenkel pairs, nearly all in halides, and a like calculation of neutral oxygen vacancies was 0.8 eV off."}}, "run_times": {"this_property": ["Our DFT code, r²SCAN single point (52 atoms, 8 k-points): 27 s on 4 vCPUs (AMD EPYC).", "Our DFT code, HSE06 single point with band energies (52 atoms, 4 k-points, bands at 1 k-point): 3.5 min on 32 vCPUs (AMD EPYC).", "Our DFT code, r²SCAN single point with band energies (52 atoms, 30 k-points, bands at 4 k-points): 26 s on 16 vCPUs (AMD EPYC).", "Our DFT code, r²SCAN DFPT Γ-point phonons, permittivity and Born charges with their ground state (52 atoms, 12 k-points, further k-points of its own for the field's response): 5.8 min on 16 vCPUs (AMD EPYC).", "pydefect, finite-size charge corrections, 14 runs: 2 to 3 s each on 4 vCPUs, summing to 31 s.", "Its runs, timed or not, include those on the perfect crystal, and any on an element, but not those behind its hull of competing phases."]}}